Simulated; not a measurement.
{"formula": "Li2Y2US6", "space_group": "C2/m", "property": "magnetic ordering temperature, exchange couplings and magnons", "method": {"name": "r²SCAN fit to collinear orders' energies, with a classical Monte Carlo", "program": "The DFT code and UppASD 6.0.2", "known_error": "Our tests had too few crystals with such spins to give its error."}, "notes": ["These values belong to the calculated collinear order, which may well not be the real one, and another order would have others.", "The couplings are from the energies of collinear orders, with the relaxed crystal held. 10 runs were made, in cells of up to 22 atoms. The k-meshes have 40 to 50 points. The order's distortion, which is averaged out of the structure, is left out of these runs too. It lowers the calculated order, so the model can understate that order's stability and its ordering temperature.", "The Curie–Weiss temperature is much rougher than an ordering temperature, and can have the wrong sign where couplings compete.", "With the same couplings, quantum spins S would have mean-field and Curie–Weiss temperatures (S + 1)/S times as large as these classical ones.", "The remaining notes are on the crystal's structure and ground state.", "A partly filled 5f shell has several states in r²SCAN, and a calculation can end in one that is up to 0.1 eV per atom above the lowest, with another gap and another ranking of the magnetic orders.", "The ground state's moments on uranium are the spins alone, without the orbital moments that spin–orbit coupling brings. The real moments on uranium, and their order, may be quite different, or they may vanish.", "r²SCAN puts the filled 5f levels of uranium too high and the empty ones too low, so the real gap may be much wider than r²SCAN's.", "With spin–orbit coupling a gap in r²SCAN is usually too narrow, so it needn't be nearer the real one than the gap without.", "r²SCAN can choose the wrong magnetic order, or give one to a crystal that really has none."], "caution": "Some of these results are doubtful; see the notes after them.", "values": {"neel_temperature_K": null}, "structure": {"cell": {"a": 6.865, "b": 11.923, "c": 6.521, "beta": 110.03}, "sites": [["Li", "4g", 0, 0.1721, 0], ["Y", "4h", 0, 0.3347, 0.5], ["U", "2c", 0, 0, 0.5], ["S", "4i", 0.2445, 0, 0.2576], ["S", "8j", 0.2406, 0.1692, 0.7435]], "relaxed_in": "r²SCAN", "starting_structure": "a calculated one from the Alexandria database"}, "ground_state": {"method": "r²SCAN", "program": "dft", "energy_above_hull_meV_per_atom": 31, "magnetic_order": "antiferromagnetic", "kind_of_order_is_decided_in_this_method": false}, "notes_on_the_results": {"notes": ["Those differ slightly, which adds to the error of any difference between the runs, and can by itself fail a check.", "Because of the f moments of U, none of the figures below is given as a value.", "They are fitted to E = −Σ J e·e over pairs of unit vectors, so a positive J favours parallel spins. There are 5 couplings, out to 8.6 Å, which take in those of longer bonds. They have as many terms as there are energies, so nothing tests the fit. The spins are U 2.0 μB, by the orders' net moments. Spin–orbit coupling is left out, and the functional describes the f moments of U badly, so what follows may be far from the truth. One of the orders lies 0.53 meV per spin below the calculated order.", "The chief couplings in meV, each with the first atom's number of such neighbours and how their spins lie: U–U +0.05 (2 at 6.52 Å, opposed), +0.13 (2 at 6.87 Å, opposed), +0.03 (4 at 6.87 Å, half opposed), +0.10 (2 at 7.68 Å, parallel), +0.05 (4 at 8.63 Å, half opposed).", "All of one atom's couplings add up to: U −0.16 meV. In such a sum each counts as positive where it favours this order. In the model, parallel spins lie 0.53 meV per spin below this order, with the structure held.", "Cooled in UppASD, the model ends in another collinear order, 0.53 meV per spin below this order. In that state the U–U pairs at 6.52 Å that are opposed in this order have a mean cosine of +1.00, and the U–U pairs at 6.87 Å that are opposed in this order have a mean cosine of +1.00.", "In a classical Monte Carlo (UppASD) the cooled state orders at 2.7 K, against 3.4 K in mean field. That state isn't the collinear order that was calculated. The Curie–Weiss temperature is +3.4 K for these classical spins.", "The remaining notes are on the crystal's structure and ground state.", "The magnetic order is undecided, since the lowest states are too close to rank with confidence.", "The gap depends on the order: in r²SCAN and on the same k-points, another state, with a net moment of 2.0 μB per formula unit, has a gap that is 0.13 eV narrower.", "In its magnetic order, a distortion strains the crystal by up to 0.2% and shifts atoms by up to 0.01 Å, which is averaged out in the structure that is given."]}, "run_times": {"this_property": ["r²SCAN single point, 4 runs (22 atoms, spin-polarised): from 21 s (48 k-points) to 56 s (50 k-points) on 16 vCPUs (Intel Xeon), summing to 2.6 min.", "r²SCAN single point, 6 runs (22 atoms, 40 k-points, spin-polarised): 19 to 58 s each on 16 vCPUs (Intel Xeon), summing to 3.6 min.", "UppASD, classical Heisenberg Monte Carlo temperature scan with the model's ground state (2 spins and 14 couplings per cell, supercells of some thousands of spins): 23 s on 16 vCPUs (AMD EPYC).", "Together these used 1.8 vCPU-hours."]}}